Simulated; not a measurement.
{"material": "anatase TiO₂ with 1 Sb for Ti and 1 N for O in 16 formula units, in the lowest arrangement found, stress-free", "wanted": "its permittivity, soft modes and gap, as a capacitor's dielectric", "series": ["anatase TiO₂ with 1 M for Ti and 1 N for O in 16 formula units, in the lowest arrangement found, stress-free: M changes", "anatase TiO₂ with n times 1 Sb for Ti and 1 N for O, in the lowest arrangement found, stress-free: the share changes"], "method": "Plane-wave PAW DFT in VASP 6.6.1 (a patched build, r10), at 0 K and without spin, in a neutral periodic cell, Ti₁₅SbO₃₁N. It has a cutoff of 600 eV, mostly the GW potentials, a correction for Pulay stress, and 4 k-points, moved a quarter of a step off Γ. The learned potential PET-MAD relaxed all 9 distinct arrangements of the added and missing atoms. It then searched for distortions from 196 shaken starts, and PBEsol relaxed its lowest 5 minima and went on from the lowest. The arrangements had two searches, of which the second and longer favoured symmetric ones, and replaced the first only if PBEsol put it 3 meV per formula unit lower. Each functional relaxed the atoms and the lattice itself, and went on downhill wherever a vibration at Γ was unstable, alone or with a strain, whose stiffness was taken from the learned potential. So only distortions with this cell's period were tried. Force constants are by central differences: along all 141 directions in PBEsol, and along the soft and polar ones (21 in r²SCAN+rVV10 and 21 in the LDA) in the others, with PBEsol's between the rest. Optical permittivities and Born charges are by perturbation theory, which VASP doesn't have for meta-GGAs. So each permittivity that is labelled r²SCAN+rVV10 has that functional's structure and forces, but PBEsol's optical part and Born charges on that structure. For fields of 1 MV/cm, the atoms are relaxed at fixed strain under the field's forces on their zero-field Born charges, with the symmetry that the field leaves. Gaps are on a finer mesh through Γ. A hybrid's is for the r²SCAN+rVV10 structure, as PBEsol's gap there plus the hybrid's change from it on a coarse mesh. The dielectric-dependent hybrid is PBE0 with its share of exact exchange set to 1 over PBEsol's mean optical permittivity there.", "definitions": "Permittivities are relative and at fixed strain, for one domain with classical ions at 0 K, and have no part from moving walls, hopping defects or carriers. a, b and c are the conventional axes of the ideal anatase structure, as this cell deforms them. Where it shears them, values along a, b and c are along the three perpendicular directions that lie nearest to them. A mean is a third of the trace. A numerical range is for every force constant being 0.1 eV/Å² stiffer or softer, and a permittivity is given as over a value where a direction that carries a dipole is too flat to resolve. The permittivity between two fields is the change in electric displacement over the change in field, each applied to the relaxed cell. An axis's soft mode is the lowest transverse vibration that gives at least a tenth of the ions' permittivity along it, or else the one that gives most. Where several give about a tenth, a slight change in the forces can change which that is. A negative frequency is an imaginary one. A polar distortion is one that allows a polarisation which the ions on their ideal sites wouldn't, and may be only a dopant's off-centring. Shifts are from the nearest ideal sites, less the anions' mean shift. Their polarisation has no part from the electrons, and includes that of the atoms that move around a dopant or vacancy, which isn't ferroelectricity. Space groups hold within 0.012 Å, and coordinations are Hoppe's effective ones. A cell's framework is the bonds of the cations on Ti's sites, up to 1.3 times each one's mean length. The cell counts as its phase while it keeps most of the ideal framework's bonds, gains few others, and keeps roughly its shape, so it may be tilted, distorted, or rebuilt around a dopant.", "known_errors": ["Against measurements, where the first method is judged by marks that were set beforehand. In these checks alone, a cell with any polar distortion counts as having a 1/ε of 0, since none of the measured crystals is ferroelectric.", "1/ε of rutile, anatase, SnO₂ and GeO₂ at room temperature, in r²SCAN+rVV10, PBEsol and the LDA: 7 values are off by a mean 27%, 31% and 21%, or with signs −23%, −31% and −19% (mark 20%). That misses.", "1/ε of rutile, titanates and BaZrO₃ under 50 K, in r²SCAN+rVV10, PBEsol and the LDA: 6 values are off by a mean 32%, 49% and 31%, or with signs −27%, −49% and −2.7% (mark 20%). That misses.", "1/ε between undoped oxides or their axes, in r²SCAN+rVV10, PBEsol and the LDA: 20 changes are off by 23%, 24% and 26% of their mean size (mark 50%); the sign is right in 20, 20 and 20 of 20 (mark 80%). That passes. Scored again afterwards, with each polar cell's own permittivity: 20 changes are off by 24%, 26% and 26% of their mean size; the sign is right in 20, 19 and 20 of 20.", "1/ε with doping or alloying, in rutile, perovskites and MgO, where Al in rutile has only a sign, in r²SCAN+rVV10, PBEsol and the LDA: 7 changes are off by 132%, 122% and 136% of their mean size (mark 50%); the sign is right in 8, 5 and 7 of 10 (mark 80%). That misses. Scored again afterwards, with each polar cell's own permittivity: 7 changes are off by 62%, 72% and 63% of their mean size; the sign is right in 8, 6 and 7 of 10.", "SrTiO₃'s permittivity between ±1 MV/cm at room temperature, from a fit that is probably extrapolated, and which of two directions in rutile a field lowers more, in r²SCAN+rVV10, PBEsol and the LDA: 1 value is off by 39%, 54% and 17%, or with signs 39%, 54% and 17% (mark 30%); the sign is right in 1, 1 and 1 of 1 (mark 100%). That misses.", "Undoped oxides' soft modes at room temperature, in r²SCAN+rVV10, PBEsol and the LDA: 11 values are off by a mean 17%, 27% and 15%, or with signs −14%, −27% and −9% (mark 15%). That misses.", "Undoped oxides' lattice constants at room temperature, in r²SCAN+rVV10, PBEsol and the LDA: 12 values are off by a mean 0.2%, 0.3% and 1.2%, or with signs −0.2%, −0.3% and −1.2% (mark 0.5%). That passes.", "Undoped oxides' optical permittivity, which for the first method is PBEsol's on its structure, in r²SCAN+rVV10, PBEsol and the LDA: 7 values are off by a mean 15%, 16% and 15%, or with signs 15%, 16% and 15% (mark 10%). That misses.", "Undoped oxides' gaps, mostly optical ones, in HSE06, the dielectric-dependent hybrid, r²SCAN+rVV10, PBEsol and the LDA: 18 values are off by a mean 8%, 6%, 29%, 42% and 40%, or with signs −2.6%, 3.0%, −29%, −42% and −40% (mark 10%); 11 changes are off by 38%, 20%, 38%, 48% and 43% of their mean size (mark 50%); the sign is right in 10, 11, 10, 9 and 10 of 11 (mark 80%). That passes.", "A ferroelectric cell's permittivity is that of one frozen domain. So a dopant or strain that makes it more polar can lower it here, and yet raise it at room temperature, by bringing the Curie point nearer. No such permittivity has a check against measurements.", "A finer k-mesh moved a soft mode's force constant by up to 0.1 eV/Å² in rutile, anatase and SrTiO₃, which is about 3% of a permittivity of 100, and 30% of one of 1,000. Equivalent axes can differ by as much. Four cases were repeated whole on finer meshes, which moved their gaps by under 1%.", "In the first 63 repeats in Quantum ESPRESSO, with other potentials, PBEsol's 1/ε differed by a median 3%. Soft crystals differed more: KTaO₃'s permittivity was about 330 here and 2,500 there, and BaO's 109 and 75.", "A doped cell is one arrangement, and not an average over them. So the arrangement, and the cell's shape, can decide the sign of a change, and of a trend with the share.", "The learned potential slightly favours polar forms. Of the first 135 cells that were searched again from another seed, two ended lower, by 1 and 4 meV per formula unit. "], "static_permittivity_along_a_b_c": {"r²SCAN+rVV10": [51.4, 53.1, 26.2], "PBEsol": [56.5, 57.5, 27.7], "LDA": [47.0, 48.4, 25.9]}, "mean_static_permittivity": {"r²SCAN+rVV10": 43.6, "PBEsol": 47.2, "LDA": 40.4}, "optical_permittivity_along_a_b_c": {"PBEsol on the r²SCAN+rVV10 structure": [6.63, 6.78, 6.27], "PBEsol": [6.61, 6.77, 6.27], "LDA": [6.65, 6.8, 6.28]}, "along b (the most polarisable axis in PBEsol)": {"static_permittivity's_numerical_range": {"r²SCAN+rVV10": [52.4, 53.9], "PBEsol": [56.6, 58.5], "LDA": [47.8, 49.1]}, "permittivity_between_fields_of_±1_MV_per_cm": {"r²SCAN+rVV10": 53.0, "PBEsol": 57.0, "LDA": 48.4}, "polarisation_gained_in_each_field_uC_per_cm2": {"r²SCAN+rVV10": [4.6, 4.61], "PBEsol": [4.95, 4.97], "LDA": [4.19, 4.2]}, "energy_stored_in_each_field_J_per_cm3": {"r²SCAN+rVV10": [2.29, 2.3], "PBEsol": [2.46, 2.48], "LDA": [2.09, 2.11]}}, "soft_mode_along_a_b_c_per_cm": {"r²SCAN+rVV10": [251, 248, 329], "PBEsol": [238, 235, 311], "LDA": [249, 247, 328]}, "its_share_of_the_ions'_permittivity": {"r²SCAN+rVV10": [0.62, 0.65, 0.24], "PBEsol": [0.6, 0.63, 0.15], "LDA": [0.56, 0.61, 0.11]}, "the_cell's_lowest_and_highest_optical_vibration_per_cm": {"PBEsol": [67, 903]}, "gap_eV": {"r²SCAN+rVV10": 2.07, "PBEsol": 1.74, "LDA": 1.7, "HSE06": 3.08, "dielectric-dependent hybrid": 2.99}, "dielectric-dependent_hybrid's_share_of_exact_exchange": 0.152, "space_group": {"r²SCAN+rVV10": "Pm, whose arrangement is itself polar", "PBEsol": "Pm, whose arrangement is itself polar", "LDA": "Pm, whose arrangement is itself polar"}, "a_b_c_A": {"r²SCAN+rVV10": [3.781, 3.791, 9.595], "PBEsol": [3.778, 3.786, 9.629], "LDA": [3.749, 3.758, 9.541]}, "angles_deg": {"r²SCAN+rVV10": [90.0, 90.0, 90.0], "PBEsol": [89.9, 90.0, 90.0], "LDA": [90.0, 90.0, 90.0]}, "volume_per_formula_unit_A3": {"r²SCAN+rVV10": 34.39, "PBEsol": 34.43, "LDA": 33.61}, "mean_polar_shift_of_Ti_along_a_b_c_A": {"r²SCAN+rVV10": [0.0, 0.0, -0.009], "PBEsol": [0.0, 0.001, -0.009], "LDA": [0.0, 0.001, -0.008]}, "polarisation_of_the_ions'_shifts_by_formal_charges_uC_per_cm2": {"r²SCAN+rVV10": 1.4, "PBEsol": 1.5, "LDA": 1.4}, "what_explains_them_in_r²SCAN+rVV10": {"by_element": {"Ti": {"mean_bond_A": 1.948, "shortest_bond_A": 1.866, "coordination": 5.9, "largest_shift_A": 0.11, "mean_PBEsol_born_charge_along_a_b_c_e": [6.35, 6.38, 5.66]}, "Sb": {"mean_bond_A": 1.983, "shortest_bond_A": 1.949, "coordination": 6.0, "largest_shift_A": 0.03, "mean_PBEsol_born_charge_along_a_b_c_e": [5.7, 5.81, 5.25]}, "O": {"largest_shift_A": 0.07, "mean_PBEsol_born_charge_along_a_b_c_e": [-3.21, -3.13, -2.8]}, "N": {"largest_shift_A": 0.05, "mean_PBEsol_born_charge_along_a_b_c_e": [-1.4, -4.48, -3.47]}}, "framework's_bonds": {"ideal": 96, "lost": 0, "new": 0}, "valence_edge": {"over_the_mean_potential_at_the_oxygen_cores_eV": 122.84, "elements'_shares": {"O": 0.48, "N": 0.4, "Ti": 0.11}}, "conduction_edge": {"over_the_mean_potential_at_the_oxygen_cores_eV": 124.91, "elements'_shares": {"Ti": 0.98}}}, "changes": {"from": "anatase TiO₂, stress-free", "1000 over the mean static permittivity": {"r²SCAN+rVV10": 1.9, "PBEsol": 1.9, "LDA": 2.3, "methods_agree_on_the_sign": "yes"}, "the permittivity between fields of ±1 MV/cm along the most polarisable axis": {"r²SCAN+rVV10": -4.3, "PBEsol": -5.6, "LDA": -4.7, "methods_agree_on_the_sign": "yes"}, "the gap, in eV": {"r²SCAN+rVV10": -0.48, "PBEsol": -0.4, "LDA": -0.41, "HSE06": -0.61, "dielectric-dependent hybrid": -0.51, "methods_agree_on_the_sign": "yes"}}, "r²SCAN+rVV10_structure": {"cell_A": [[7.563, 0.0, 0.0], [0.0, 7.582, 0.003], [0.0, 0.004, 9.595]], "fractional_positions": {"Ti": "0.0020 0.0001 0.9988; 0.2500 0.2446 0.4956; 0.9988 0.2480 0.2499; 0.2500 0.0145 0.7474; 0.9982 0.4959 0.0006; 0.9941 0.7488 0.2428; 0.2500 0.5011 0.7564; 0.4980 0.0001 0.9988; 0.7500 0.2510 0.4993; 0.5012 0.2480 0.2499; 0.7500 0.0026 0.7519; 0.5018 0.4959 0.0006; 0.7500 0.7513 0.5050; 0.5059 0.7488 0.2428; 0.7500 0.4984 0.7500", "Sb": "0.2500 0.7530 0.5015", "O": "0.9998 0.9987 0.2072; 0.2500 0.2567 0.7090; 0.9973 0.2566 0.4543; 0.2500 0.9966 0.9619; 0.0004 0.2486 0.0414; 0.2500 0.2484 0.2905; 0.9993 0.0044 0.7944; 0.9969 0.4979 0.2061; 0.2500 0.7482 0.7122; 0.9948 0.7457 0.4551; 0.2500 0.5005 0.9598; 0.2500 0.5019 0.5452; 0.9989 0.7484 0.0419; 0.2500 0.7451 0.2921; 0.9984 0.4991 0.7945; 0.5002 0.9987 0.2072; 0.7500 0.2505 0.7076; 0.5027 0.2566 0.4543; 0.7500 0.9976 0.9580; 0.7500 0.0014 0.5433; 0.4996 0.2486 0.0414; 0.7500 0.2457 0.2905; 0.5007 0.0044 0.7944; 0.5031 0.4979 0.2061; 0.7500 0.7512 0.7078; 0.5052 0.7457 0.4551; 0.7500 0.4986 0.9591; 0.7500 0.5003 0.5452; 0.5011 0.7484 0.0419; 0.7500 0.7502 0.2916; 0.5016 0.4991 0.7945", "N": "0.2500 0.0064 0.5445"}}, "run_times": ["a search with the learned potential PET-MAD (48 atoms): 166 s on 16 vCPUs (AMD EPYC).", "a search with the learned potential PET-MAD (48 atoms): 253 s on 32 vCPUs (AMD EPYC).", "PBEsol relaxation in VASP, 6 runs (48 atoms): 233 to 438 s each on 32 vCPUs (AMD EPYC, Intel Xeon).", "PBEsol forces on displaced atoms in VASP, 7 runs (48 atoms): 1,730 to 4,342 s each on 32 vCPUs (AMD EPYC, Intel Xeon).", "r²SCAN+rVV10 relaxation in VASP, 2 runs (48 atoms): 936 to 2,239 s each on 32 vCPUs (AMD EPYC).", "PBEsol permittivity and Born charges by perturbation theory in VASP, 2 runs (48 atoms): 2,424 to 5,092 s each on 32 vCPUs (AMD EPYC, Intel Xeon).", "r²SCAN+rVV10 forces on displaced atoms in VASP, 5 runs (48 atoms): 926 to 1,898 s each on 32 vCPUs (AMD EPYC, Intel Xeon).", "r²SCAN+rVV10 relaxation under constant forces in VASP, 2 runs (48 atoms): 760 to 1,063 s each on 32 vCPUs (AMD EPYC).", "r²SCAN+rVV10 levels on a fine mesh in VASP (48 atoms): 1,716 s on 32 vCPUs (AMD EPYC).", "PBEsol relaxation under constant forces in VASP, 2 runs (48 atoms): 331 to 701 s each on 32 vCPUs (AMD EPYC, Intel Xeon).", "PBEsol levels on a fine mesh in VASP, 2 runs (48 atoms): 932 to 1,007 s each on 32 vCPUs (AMD EPYC).", "LDA relaxation in VASP (48 atoms): 344 s on 32 vCPUs (AMD EPYC).", "LDA forces on displaced atoms in VASP, 2 runs (48 atoms): 407 to 1,909 s each on 32 vCPUs (AMD EPYC).", "LDA permittivity and Born charges by perturbation theory in VASP (48 atoms): 1,798 s on 32 vCPUs (AMD EPYC).", "LDA relaxation under constant forces in VASP, 2 runs (48 atoms): 261 to 385 s each on 32 vCPUs (AMD EPYC).", "LDA levels on a fine mesh in VASP (48 atoms): 865 s on 32 vCPUs (AMD EPYC).", "HSE06 single point in VASP (48 atoms): 1,860 s on 32 vCPUs (AMD EPYC).", "dielectric-dependent hybrid single point in VASP (48 atoms): 1,150 s on 32 vCPUs (Intel Xeon)."]}